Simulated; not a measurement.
{"series": "Hyperfine couplings: oxygen vacancies in amorphous In–Ga–Zn oxides with Ga:Zn = 1:1", "what_changes": "In's share of the cations, and the rate of cooling where the members' names differ in it", "about": "These values are gathered from the members' own records, and the series may have further members that aren't given here. A pair of members is compared in the methods that have both. The methods disagree on it if two put it in opposite orders, each by more than any stated margin, and it's otherwise too close to tell if one is within that margin. Signs are counted likewise. A percentage is null where the mean size is within the margin. Agreement between methods doesn't show that they're right.", "quantities": [{"quantity": "the mean over a film of the standard deviation of the whole ESR pattern at charge +1, in mT", "methods_and_checks": ["Plane-wave PAW DFT in VASP 6.6.1, with the potentials In_d, Ga_d_GW, Zn, O and H, at 450 eV, in a periodic amorphous cell of about 72 metal atoms, made self-consistent at the one k-point (¼, ¼, ¼). Each run begins with a rough one in PBEsol, which in a charged cell gives a BRMIX warning, as it starts from neutral atoms. Every run is a single point at a structure that r²SCAN relaxed in our DFT code, in a cell that a learned potential had quenched. A defect's structure is a minimum from a search about one site. It needn't be the lowest there, nor its charge the stable one. The cell has one defect for about 100 O, and a uniform background cancels any charge. Its O are matched to the perfect film's by the least movement, which also names any vacant site, and a distance from the defect is from the nearest of that site and its H. r²SCAN and LAK are meta-GGAs, and HSE06 is a screened hybrid. A hyperfine coupling, as ESR or ENDOR sees it, is between the cell's one unpaired electron and a nucleus, with the atoms at rest, scalar relativity and no spin–orbit coupling. It has an isotropic (Fermi contact) part and a dipolar one, and its principal values include both. The core's polarisation is included for O, and left out for the metals. The nuclear g-factors are 5.586 for ¹H, −0.758 for ¹⁷O, 1.231 for ¹¹⁵In, 1.344 for ⁶⁹Ga and 0.350 for ⁶⁷Zn, from PySCF's table. An atom's spin is that within its own sphere, so the atoms' spins add up to less than one, and H's small sphere holds only about 37% of a neutral H atom's. The spread is the share of the atoms over which the spin lies, by the participation ratio of their spins' sizes. The pattern's standard deviation is that in field of all the ESR lines together, resolved splittings included, from the couplings of all the cell's In, Ga and H, taken as those isotopes, over all directions, at a g of 2 and in a much greater field. It isn't one line's width, and where one nucleus gives most of it, ESR may see separate lines. In, Ga and Zn count as bonded to O within 2.65, 2.35 and 2.5 Å, and to H within 2.45, 2.2 and 2.25, and H to O within 1.3. Such a form is almost never the stable one, and many sites have none. Of about 2,100, 99% lay over the mean of the two neighbouring charges in HSE06, and a neutral H atom by 1.7 to 3.2 eV. In eight small radicals in r²SCAN, each element's largest principal values were on average within 3% of those of PySCF with all electrons. In another, whose spin lies in a p orbital of O, r²SCAN's isotropic part there was 50% too large, and HSE06's 4%. At a Zn with spin in its d shell, the core's term that is left out can exceed the isotropic coupling. In six defects' cells in r²SCAN, four k-points moved the largest isotropic coupling by at most 3%, though in three the gap closed, so a larger cell, which wasn't tried, might not hold the electron so. LAK's and HSE06's values are at r²SCAN's structure, and would differ at their own. No second code has repeated a film. Against the largest principal values at ten nuclei, of interstitial Zn in ZnSe, H in CaF₂, muonium in MgO and the radicals ZnH, GaO and InO, HSE06's median miss was 5%, with eight within 30%, which passes our bars of 15% and three quarters. r²SCAN's was 5%, and LAK's 6%. But the only Ga and In among them, in GaO and InO, were 46 and 68% too small in HSE06, 30 and 44% in r²SCAN, and 10 and 12% in LAK. We found no measured coupling of a vacancy, or in a film. Sites with no such form, which can be most of them, give no value. Two sites that lead to one form count once, and a quantity is over those that have it in all its methods. The methods share their atoms, so they can agree on a difference that is only the sample's scatter."], "members": [{"member": "In:Ga:Zn = 0:1:1, cooled at 10 K/ps", "note": "Over 37 values, with a standard error of about 7.2. In 6, the form lies over another that a wider search found at its site. In 2, the form is shallow in r²SCAN, and may ionise in a larger cell. In 1, the form relaxes to another structure in HSE06.", "r²SCAN": 66.0, "LAK": 67.5, "HSE06": 68.1}, {"member": "In:Ga:Zn = 1:1:1, cooled at 10 K/ps", "note": "Over 53 values, with a standard error of about 19.8. In 28, the form is shallow in r²SCAN, and may ionise in a larger cell. In 5, the form lies over another that a wider search found at its site. In 2, the form relaxes to another structure in HSE06, and ionises.", "r²SCAN": 182.2, "LAK": 182.8, "HSE06": 196.5}, {"member": "In:Ga:Zn = 2:1:1, cooled at 10 K/ps", "note": "Over 25 values, with a standard error of about 24.2. In 12, the form is shallow in r²SCAN, and may ionise in a larger cell. In 4, the form lies over another that a wider search found at its site.", "r²SCAN": 215.2, "LAK": 214.0, "HSE06": 231.7}, {"member": "In:Ga:Zn = 3:1:1, cooled at 10 K/ps", "note": "Over 19 values, with a standard error of about 31.5. In 11, the form is shallow in r²SCAN, and may ionise in a larger cell. In 4, the form relaxes to another structure in HSE06. In 2, the form lies over another that a wider search found at its site.", "r²SCAN": 240.3, "LAK": 243.5, "HSE06": 259.5}, {"member": "In:Ga:Zn = 4:1:1, cooled at 10 K/ps", "note": "Over 12 values, with a standard error of about 47.8. In 9, the form is shallow in r²SCAN, and may ionise in a larger cell. In 1, the form lies over another that a wider search found at its site. In 1, the form relaxes to another structure in HSE06.", "r²SCAN": 232.6, "LAK": 236.6, "HSE06": 250.2}, {"member": "In:Ga:Zn = 10:1:1, cooled at 30 K/ps", "note": "Over 11 values, with a standard error of about 46.1. In 6, the form is shallow in r²SCAN, and may ionise in a larger cell. In 1, the form relaxes to another structure in HSE06, and ionises.", "r²SCAN": 244.9, "LAK": 252.7, "HSE06": 261.9}], "agreement": {"margin": 67.6, "all methods": {"on_each_member's_sign": {"agree": 5, "disagree": 0, "too_close_to_tell": 1}, "on_each_pair's_order": {"agree": 5, "disagree": 0, "too_close_to_tell": 10}}, "LAK against r²SCAN": {"on_each_member's_sign": {"agree": 5, "disagree": 0, "too_close_to_tell": 1}, "on_each_pair's_order": {"agree": 5, "disagree": 0, "too_close_to_tell": 10}, "mean_difference": 2.65, "mean_absolute_difference_as_percent_of_the_mean_size": 1.5, "mean_absolute_difference_in_changes_between_members_as_percent_of_their_mean_size": 5.2}, "HSE06 against r²SCAN": {"on_each_member's_sign": {"agree": 5, "disagree": 0, "too_close_to_tell": 1}, "on_each_pair's_order": {"agree": 5, "disagree": 0, "too_close_to_tell": 10}, "mean_difference": 14.4, "mean_absolute_difference_as_percent_of_the_mean_size": 7.3, "mean_absolute_difference_in_changes_between_members_as_percent_of_their_mean_size": 8.8}}}, {"quantity": "the mean over a film of ⁶⁷Zn's isotropic coupling at the metal with the most spin at charge +1, in MHz", "methods_and_checks": ["Plane-wave PAW DFT in VASP 6.6.1, with the potentials In_d, Ga_d_GW, Zn, O and H, at 450 eV, in a periodic amorphous cell of about 72 metal atoms, made self-consistent at the one k-point (¼, ¼, ¼). Each run begins with a rough one in PBEsol, which in a charged cell gives a BRMIX warning, as it starts from neutral atoms. Every run is a single point at a structure that r²SCAN relaxed in our DFT code, in a cell that a learned potential had quenched. A defect's structure is a minimum from a search about one site. It needn't be the lowest there, nor its charge the stable one. The cell has one defect for about 100 O, and a uniform background cancels any charge. Its O are matched to the perfect film's by the least movement, which also names any vacant site, and a distance from the defect is from the nearest of that site and its H. r²SCAN and LAK are meta-GGAs, and HSE06 is a screened hybrid. A hyperfine coupling, as ESR or ENDOR sees it, is between the cell's one unpaired electron and a nucleus, with the atoms at rest, scalar relativity and no spin–orbit coupling. It has an isotropic (Fermi contact) part and a dipolar one, and its principal values include both. The core's polarisation is included for O, and left out for the metals. The nuclear g-factors are 5.586 for ¹H, −0.758 for ¹⁷O, 1.231 for ¹¹⁵In, 1.344 for ⁶⁹Ga and 0.350 for ⁶⁷Zn, from PySCF's table. An atom's spin is that within its own sphere, so the atoms' spins add up to less than one, and H's small sphere holds only about 37% of a neutral H atom's. The spread is the share of the atoms over which the spin lies, by the participation ratio of their spins' sizes. The pattern's standard deviation is that in field of all the ESR lines together, resolved splittings included, from the couplings of all the cell's In, Ga and H, taken as those isotopes, over all directions, at a g of 2 and in a much greater field. It isn't one line's width, and where one nucleus gives most of it, ESR may see separate lines. In, Ga and Zn count as bonded to O within 2.65, 2.35 and 2.5 Å, and to H within 2.45, 2.2 and 2.25, and H to O within 1.3. Such a form is almost never the stable one, and many sites have none. Of about 2,100, 99% lay over the mean of the two neighbouring charges in HSE06, and a neutral H atom by 1.7 to 3.2 eV. In eight small radicals in r²SCAN, each element's largest principal values were on average within 3% of those of PySCF with all electrons. In another, whose spin lies in a p orbital of O, r²SCAN's isotropic part there was 50% too large, and HSE06's 4%. At a Zn with spin in its d shell, the core's term that is left out can exceed the isotropic coupling. In six defects' cells in r²SCAN, four k-points moved the largest isotropic coupling by at most 3%, though in three the gap closed, so a larger cell, which wasn't tried, might not hold the electron so. LAK's and HSE06's values are at r²SCAN's structure, and would differ at their own. No second code has repeated a film. Against the largest principal values at ten nuclei, of interstitial Zn in ZnSe, H in CaF₂, muonium in MgO and the radicals ZnH, GaO and InO, HSE06's median miss was 5%, with eight within 30%, which passes our bars of 15% and three quarters. r²SCAN's was 5%, and LAK's 6%. But the only Ga and In among them, in GaO and InO, were 46 and 68% too small in HSE06, 30 and 44% in r²SCAN, and 10 and 12% in LAK. We found no measured coupling of a vacancy, or in a film. Sites with no such form, which can be most of them, give no value. Two sites that lead to one form count once, and a quantity is over those that have it in all its methods. The methods share their atoms, so they can agree on a difference that is only the sample's scatter."], "members": [{"member": "In:Ga:Zn = 0:1:1, cooled at 10 K/ps", "note": "Over 9 values, with a standard error of about 45. In 1, the form is shallow in r²SCAN, and may ionise in a larger cell. In 2, the form lies over another that a wider search found at its site.", "r²SCAN": 357.0, "LAK": 355.0, "HSE06": 364.0}, {"member": "In:Ga:Zn = 1:1:1, cooled at 10 K/ps", "note": "Over 4 values, with a standard error of about 99. In 2, the form is shallow in r²SCAN, and may ionise in a larger cell.", "r²SCAN": 431.0, "LAK": 435.0, "HSE06": 444.0}], "agreement": {"margin": 140.0, "all methods": {"on_each_member's_sign": {"agree": 2, "disagree": 0}, "on_each_pair's_order": {"agree": 0, "disagree": 0, "too_close_to_tell": 1}}, "LAK against r²SCAN": {"on_each_member's_sign": {"agree": 2, "disagree": 0}, "on_each_pair's_order": {"agree": 0, "disagree": 0, "too_close_to_tell": 1}, "mean_difference": 1.0, "mean_absolute_difference_as_percent_of_the_mean_size": 0.8, "mean_absolute_difference_in_changes_between_members_as_percent_of_their_mean_size": null}, "HSE06 against r²SCAN": {"on_each_member's_sign": {"agree": 2, "disagree": 0}, "on_each_pair's_order": {"agree": 0, "disagree": 0, "too_close_to_tell": 1}, "mean_difference": 10.0, "mean_absolute_difference_as_percent_of_the_mean_size": 2.5, "mean_absolute_difference_in_changes_between_members_as_percent_of_their_mean_size": null}}}, {"quantity": "the mean over a film of ⁶⁹Ga's isotropic coupling at the metal with the most spin at charge +1, in MHz", "methods_and_checks": ["Plane-wave PAW DFT in VASP 6.6.1, with the potentials In_d, Ga_d_GW, Zn, O and H, at 450 eV, in a periodic amorphous cell of about 72 metal atoms, made self-consistent at the one k-point (¼, ¼, ¼). Each run begins with a rough one in PBEsol, which in a charged cell gives a BRMIX warning, as it starts from neutral atoms. Every run is a single point at a structure that r²SCAN relaxed in our DFT code, in a cell that a learned potential had quenched. A defect's structure is a minimum from a search about one site. It needn't be the lowest there, nor its charge the stable one. The cell has one defect for about 100 O, and a uniform background cancels any charge. Its O are matched to the perfect film's by the least movement, which also names any vacant site, and a distance from the defect is from the nearest of that site and its H. r²SCAN and LAK are meta-GGAs, and HSE06 is a screened hybrid. A hyperfine coupling, as ESR or ENDOR sees it, is between the cell's one unpaired electron and a nucleus, with the atoms at rest, scalar relativity and no spin–orbit coupling. It has an isotropic (Fermi contact) part and a dipolar one, and its principal values include both. The core's polarisation is included for O, and left out for the metals. The nuclear g-factors are 5.586 for ¹H, −0.758 for ¹⁷O, 1.231 for ¹¹⁵In, 1.344 for ⁶⁹Ga and 0.350 for ⁶⁷Zn, from PySCF's table. An atom's spin is that within its own sphere, so the atoms' spins add up to less than one, and H's small sphere holds only about 37% of a neutral H atom's. The spread is the share of the atoms over which the spin lies, by the participation ratio of their spins' sizes. The pattern's standard deviation is that in field of all the ESR lines together, resolved splittings included, from the couplings of all the cell's In, Ga and H, taken as those isotopes, over all directions, at a g of 2 and in a much greater field. It isn't one line's width, and where one nucleus gives most of it, ESR may see separate lines. In, Ga and Zn count as bonded to O within 2.65, 2.35 and 2.5 Å, and to H within 2.45, 2.2 and 2.25, and H to O within 1.3. Such a form is almost never the stable one, and many sites have none. Of about 2,100, 99% lay over the mean of the two neighbouring charges in HSE06, and a neutral H atom by 1.7 to 3.2 eV. In eight small radicals in r²SCAN, each element's largest principal values were on average within 3% of those of PySCF with all electrons. In another, whose spin lies in a p orbital of O, r²SCAN's isotropic part there was 50% too large, and HSE06's 4%. At a Zn with spin in its d shell, the core's term that is left out can exceed the isotropic coupling. In six defects' cells in r²SCAN, four k-points moved the largest isotropic coupling by at most 3%, though in three the gap closed, so a larger cell, which wasn't tried, might not hold the electron so. LAK's and HSE06's values are at r²SCAN's structure, and would differ at their own. No second code has repeated a film. Against the largest principal values at ten nuclei, of interstitial Zn in ZnSe, H in CaF₂, muonium in MgO and the radicals ZnH, GaO and InO, HSE06's median miss was 5%, with eight within 30%, which passes our bars of 15% and three quarters. r²SCAN's was 5%, and LAK's 6%. But the only Ga and In among them, in GaO and InO, were 46 and 68% too small in HSE06, 30 and 44% in r²SCAN, and 10 and 12% in LAK. We found no measured coupling of a vacancy, or in a film. Sites with no such form, which can be most of them, give no value. Two sites that lead to one form count once, and a quantity is over those that have it in all its methods. The methods share their atoms, so they can agree on a difference that is only the sample's scatter."], "members": [{"member": "In:Ga:Zn = 0:1:1, cooled at 10 K/ps", "note": "Over 28 values, with a standard error of about 171. In 4, the form lies over another that a wider search found at its site. In 1, the form is shallow in r²SCAN, and may ionise in a larger cell. In 1, the form relaxes to another structure in HSE06.", "r²SCAN": 2038.0, "LAK": 2094.0, "HSE06": 2104.0}, {"member": "In:Ga:Zn = 1:1:1, cooled at 10 K/ps", "note": "Over 25 values, with a standard error of about 154. In 11, the form is shallow in r²SCAN, and may ionise in a larger cell. In 3, the form lies over another that a wider search found at its site. In 1, the form relaxes to another structure in HSE06, and ionises.", "r²SCAN": 1702.0, "LAK": 1783.0, "HSE06": 1767.0}, {"member": "In:Ga:Zn = 2:1:1, cooled at 10 K/ps", "note": "Over 5 values, with a standard error of about 281. In 1, the form lies over another that a wider search found at its site. In 1, the form is shallow in r²SCAN, and may ionise in a larger cell.", "r²SCAN": 1637.0, "LAK": 1703.0, "HSE06": 1679.0}], "agreement": {"margin": 397.0, "all methods": {"on_each_member's_sign": {"agree": 3, "disagree": 0}, "on_each_pair's_order": {"agree": 0, "disagree": 0, "too_close_to_tell": 3}}, "LAK against r²SCAN": {"on_each_member's_sign": {"agree": 3, "disagree": 0}, "on_each_pair's_order": {"agree": 0, "disagree": 0, "too_close_to_tell": 3}, "mean_difference": 67.7, "mean_absolute_difference_as_percent_of_the_mean_size": 3.8, "mean_absolute_difference_in_changes_between_members_as_percent_of_their_mean_size": null}, "HSE06 against r²SCAN": {"on_each_member's_sign": {"agree": 3, "disagree": 0}, "on_each_pair's_order": {"agree": 1, "disagree": 0, "too_close_to_tell": 2}, "mean_difference": 57.7, "mean_absolute_difference_as_percent_of_the_mean_size": 3.2, "mean_absolute_difference_in_changes_between_members_as_percent_of_their_mean_size": null}}}, {"quantity": "the mean over a film of ¹¹⁵In's isotropic coupling at the metal with the most spin at charge +1, in MHz", "methods_and_checks": ["Plane-wave PAW DFT in VASP 6.6.1, with the potentials In_d, Ga_d_GW, Zn, O and H, at 450 eV, in a periodic amorphous cell of about 72 metal atoms, made self-consistent at the one k-point (¼, ¼, ¼). Each run begins with a rough one in PBEsol, which in a charged cell gives a BRMIX warning, as it starts from neutral atoms. Every run is a single point at a structure that r²SCAN relaxed in our DFT code, in a cell that a learned potential had quenched. A defect's structure is a minimum from a search about one site. It needn't be the lowest there, nor its charge the stable one. The cell has one defect for about 100 O, and a uniform background cancels any charge. Its O are matched to the perfect film's by the least movement, which also names any vacant site, and a distance from the defect is from the nearest of that site and its H. r²SCAN and LAK are meta-GGAs, and HSE06 is a screened hybrid. A hyperfine coupling, as ESR or ENDOR sees it, is between the cell's one unpaired electron and a nucleus, with the atoms at rest, scalar relativity and no spin–orbit coupling. It has an isotropic (Fermi contact) part and a dipolar one, and its principal values include both. The core's polarisation is included for O, and left out for the metals. The nuclear g-factors are 5.586 for ¹H, −0.758 for ¹⁷O, 1.231 for ¹¹⁵In, 1.344 for ⁶⁹Ga and 0.350 for ⁶⁷Zn, from PySCF's table. An atom's spin is that within its own sphere, so the atoms' spins add up to less than one, and H's small sphere holds only about 37% of a neutral H atom's. The spread is the share of the atoms over which the spin lies, by the participation ratio of their spins' sizes. The pattern's standard deviation is that in field of all the ESR lines together, resolved splittings included, from the couplings of all the cell's In, Ga and H, taken as those isotopes, over all directions, at a g of 2 and in a much greater field. It isn't one line's width, and where one nucleus gives most of it, ESR may see separate lines. In, Ga and Zn count as bonded to O within 2.65, 2.35 and 2.5 Å, and to H within 2.45, 2.2 and 2.25, and H to O within 1.3. Such a form is almost never the stable one, and many sites have none. Of about 2,100, 99% lay over the mean of the two neighbouring charges in HSE06, and a neutral H atom by 1.7 to 3.2 eV. In eight small radicals in r²SCAN, each element's largest principal values were on average within 3% of those of PySCF with all electrons. In another, whose spin lies in a p orbital of O, r²SCAN's isotropic part there was 50% too large, and HSE06's 4%. At a Zn with spin in its d shell, the core's term that is left out can exceed the isotropic coupling. In six defects' cells in r²SCAN, four k-points moved the largest isotropic coupling by at most 3%, though in three the gap closed, so a larger cell, which wasn't tried, might not hold the electron so. LAK's and HSE06's values are at r²SCAN's structure, and would differ at their own. No second code has repeated a film. Against the largest principal values at ten nuclei, of interstitial Zn in ZnSe, H in CaF₂, muonium in MgO and the radicals ZnH, GaO and InO, HSE06's median miss was 5%, with eight within 30%, which passes our bars of 15% and three quarters. r²SCAN's was 5%, and LAK's 6%. But the only Ga and In among them, in GaO and InO, were 46 and 68% too small in HSE06, 30 and 44% in r²SCAN, and 10 and 12% in LAK. We found no measured coupling of a vacancy, or in a film. Sites with no such form, which can be most of them, give no value. Two sites that lead to one form count once, and a quantity is over those that have it in all its methods. The methods share their atoms, so they can agree on a difference that is only the sample's scatter."], "members": [{"member": "In:Ga:Zn = 1:1:1, cooled at 10 K/ps", "note": "Over 24 values, with a standard error of about 223. In 15, the form is shallow in r²SCAN, and may ionise in a larger cell. In 2, the form lies over another that a wider search found at its site. In 1, the form relaxes to another structure in HSE06, and ionises.", "r²SCAN": 2917.0, "LAK": 2943.0, "HSE06": 3191.0}, {"member": "In:Ga:Zn = 2:1:1, cooled at 10 K/ps", "note": "Over 18 values, with a standard error of about 240. In 9, the form is shallow in r²SCAN, and may ionise in a larger cell. In 3, the form lies over another that a wider search found at its site.", "r²SCAN": 2487.0, "LAK": 2510.0, "HSE06": 2694.0}, {"member": "In:Ga:Zn = 3:1:1, cooled at 10 K/ps", "note": "Over 16 values, with a standard error of about 340. In 8, the form is shallow in r²SCAN, and may ionise in a larger cell. In 3, the form relaxes to another structure in HSE06. In 2, the form lies over another that a wider search found at its site.", "r²SCAN": 2424.0, "LAK": 2481.0, "HSE06": 2635.0}, {"member": "In:Ga:Zn = 4:1:1, cooled at 10 K/ps", "note": "Over 9 values, with a standard error of about 524. In 7, the form is shallow in r²SCAN, and may ionise in a larger cell.", "r²SCAN": 2587.0, "LAK": 2669.0, "HSE06": 2803.0}, {"member": "In:Ga:Zn = 10:1:1, cooled at 30 K/ps", "note": "Over 8 values, with a standard error of about 392. In 5, the form is shallow in r²SCAN, and may ionise in a larger cell. In 1, the form relaxes to another structure in HSE06, and ionises.", "r²SCAN": 2977.0, "LAK": 3112.0, "HSE06": 3205.0}], "agreement": {"margin": 741.0, "all methods": {"on_each_member's_sign": {"agree": 5, "disagree": 0}, "on_each_pair's_order": {"agree": 0, "disagree": 0, "too_close_to_tell": 10}}, "LAK against r²SCAN": {"on_each_member's_sign": {"agree": 5, "disagree": 0}, "on_each_pair's_order": {"agree": 0, "disagree": 0, "too_close_to_tell": 10}, "mean_difference": 64.6, "mean_absolute_difference_as_percent_of_the_mean_size": 2.4, "mean_absolute_difference_in_changes_between_members_as_percent_of_their_mean_size": null}, "HSE06 against r²SCAN": {"on_each_member's_sign": {"agree": 5, "disagree": 0}, "on_each_pair's_order": {"agree": 0, "disagree": 0, "too_close_to_tell": 10}, "mean_difference": 227.0, "mean_absolute_difference_as_percent_of_the_mean_size": 8.5, "mean_absolute_difference_in_changes_between_members_as_percent_of_their_mean_size": null}}}]}